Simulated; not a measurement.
{"formula": "ZrAl", "space_group": "Cmcm", "property": "electric field gradients and quadrupole couplings", "method": {"name": "r²SCAN", "program": "dft", "known_error": "In our tests on 74 crystals, 83 quadrupole couplings of various elements lay typically 10% from the measured ones, and within 25% four times in five, though small ones can be far off."}, "notes": ["The gradients are for atoms at rest. Vzz is the tensor's principal value of largest size. A coupling is the size of eQVzz/h, for the isotope's tabulated quadrupole moment Q (Stone, IAEA, INDC(NDS)-0833, 2021)."], "caution": "Some of these results are doubtful; see the notes after them.", "values": {"sites": {"Zr": {"Vzz_1e21_V_per_m2": -8.36, "asymmetry": 0.58, "isotope": "91Zr", "quadrupole_coupling_size_MHz": 35.6, "highest_NQR_line_MHz": 10.1}, "Al": {"Vzz_1e21_V_per_m2": 2.06, "asymmetry": 0.28, "Vzz_axis": "along a", "isotope": "27Al", "quadrupole_coupling_size_MHz": 7.3, "highest_NQR_line_MHz": 2.16}}}, "structure": {"cell": {"a": 3.369, "b": 10.904, "c": 4.275}, "sites": [["Zr", "4c", 0, 0.1592, 0.25], ["Al", "4c", 0, 0.4289, 0.25]], "relaxed_in": "r²SCAN", "starting_structure": "a calculated one from the Materials Project"}, "ground_state": {"method": "r²SCAN", "program": "dft", "energy_above_hull_meV_per_atom": 22, "magnetic_order": "none"}, "notes_on_the_results": {"notes": ["By Löwdin's projections, Al's p orbital along the axis of Vzz holds 0.76 electrons, and the two across it 0.83 each on average. These counts move charge from anions to cations, so they compare only between sites with like neighbours, and to about 0.03 electron. So small an imbalance says little about the gradient.", "At Zr, a coarser mesh of k-points may change the gradient by up to a quarter, or by 0.04 × 10²¹ V/m² where it is small.", "The remaining notes are on the crystal's structure and ground state.", "Learned potentials relaxed some other structures of this formula and put them higher, and DFT didn't calculate them, so one may still be lower."]}, "run_times": {"this_property": ["r²SCAN single point with electric field gradients, 2 runs (4 atoms): 5 s (4,992 k-points) and 13 s (13,068 k-points) on 16 vCPUs (AMD EPYC).", "r²SCAN single point (4 atoms, 2,560 k-points): 10 s on 4 vCPUs (AMD EPYC).", "Together these used 5.5 vCPU-minutes."]}}